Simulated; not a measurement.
{"material": "amorphous Sb₂₂Si₈Te₄₆.₉Se₂₃.₁", "family": "chalcogenide glasses", "design": {"Ge": 0, "As": 0, "Sb": 22, "Si": 8, "Ga": 0, "chalcogens": {"Te": 67, "Se": 33}}, "nominal_atomic_percent": {"Sb": 22, "Si": 8, "Te": 46.9, "Se": 23.1}, "method": "One small cell of this glass, which a learned potential quenched from the melt. r²SCAN-D3 in the DFT code relaxed the atoms without spin, in a cell whose volume the potential had set, and HSE06 was run on the result. A gap lies between a cell's highest filled and lowest empty levels at Γ. The gap without tail states leaves about four orbitals per hundred atoms out of each band. The formation energy is from the elements' crystals, with no correction. The quench is many orders of magnitude faster than any real melt's, and the glass has no hydrogen or pores, so a deposited film may be denser or lighter. This composition may crystallise or unmix when it is really melted. In tests r²SCAN-D3 lowered the potential's resting cells by 20 to 75 meV/atom, so the potential's structures are approximate. No glass with Sb and without Ge was compared with measurements. In such selenides this potential has given Sb four Se at 2.72 Å, where measured Ge–Ga–Sb–Se glasses have three at 2.58 Å, so this network may be its artefact.", "check_against_measurements": "None of these values has been checked against measurements.", "atoms_in_the_cell": {"Sb": 18, "Se": 19, "Si": 7, "Te": 38}, "shows_crystalline_order": false, "formation_energy_ev_per_atom": -0.106, "r2scan_gap_ev": 0.798, "r2scan_gap_without_tail_states_ev": 1.174, "hse06_gap_ev": 1.131, "hse06_gap_without_tail_states_ev": 1.518, "relaxation": {"converged": true, "steps": 14, "energy_change_ev": -2.384, "largest_force_left_ev_per_angstrom": 0.041}, "structure_from_the_learned_potential": {"cubic_cell_side_angstrom": 14.078, "positions_angstrom": {"Sb": [[0.799, 0.598, 4.412], [0.84, 9.234, 5.876], [12.345, 2.753, 1.56], [9.884, 5.572, 13.391], [9.667, 13.641, 1.213], [5.405, 0.607, 2.738], [11.973, 9.198, 9.237], [13.278, 9.899, 12.828], [8.428, 12.414, 4.724], [12.674, 5.223, 11.05], [2.417, 13.594, 8.981], [8.77, 3.995, 2.825], [1.58, 8.765, 2.007], [5.989, 2.167, 8.798], [10.172, 2.276, 8.67], [12.124, 6.757, 2.959], [2.45, 2.592, 1.188], [2.74, 8.971, 11.286]], "Se": [[4.764, 6.328, 6.173], [11.225, 3.588, 3.762], [10.14, 6.061, 6.033], [6.104, 8.383, 8.709], [3.37, 9.75, 6.618], [9.542, 9.214, 8.269], [2.544, 7.118, 9.156], [7.048, 9.585, 13.321], [4.375, 7.288, 12.416], [7.669, 8.644, 5.283], [13.414, 1.348, 6.564], [7.323, 5.661, 12.672], [7.33, 13.214, 14.04], [5.498, 4.602, 9.692], [0.607, 2.949, 3.159], [0.691, 7.815, 12.434], [9.168, 5.66, 9.484], [3.318, 10.579, 13.518], [8.131, 0.697, 3.589]], "Si": [[4.079, 7.899, 7.728], [8.324, 5.519, 7.33], [9.772, 8.334, 6.192], [4.879, 8.972, 13.831], [7.292, 11.137, 0.91], [6.756, 7.229, 6.852], [7.529, 4.601, 10.685]], "Te": [[2.062, 3.123, 9.198], [4.296, 11.464, 9.178], [13.671, 13.403, 0.363], [9.472, 2.846, 0.273], [10.953, 8.67, 11.837], [8.197, 2.115, 10.808], [3.482, 1.396, 6.597], [12.488, 13.602, 3.04], [5.713, 12.77, 11.183], [0.75, 2.207, 12.994], [5.649, 4.628, 1.809], [9.305, 6.721, 1.889], [12.262, 2.458, 10.592], [7.718, 3.223, 6.492], [0.267, 12.21, 7.443], [12.875, 6.595, 8.576], [5.557, 10.945, 2.746], [11.586, 9.416, 4.915], [12.815, 12.762, 9.778], [1.454, 4.597, 11.549], [13.058, 5.35, 0.573], [9.863, 13.453, 8.469], [11.31, 13.175, 12.938], [1.043, 12.743, 11.411], [4.603, 13.209, 5.465], [2.637, 13.931, 1.698], [12.808, 9.279, 1.526], [4.628, 3.08, 3.984], [9.592, 10.823, 1.921], [13.218, 3.865, 6.488], [7.055, 13.326, 7.101], [10.917, 13.236, 5.767], [1.171, 6.91, 4.15], [4.239, 0.999, 11.107], [1.756, 4.625, 6.852], [5.005, 8.228, 2.191], [1.549, 10.952, 3.758], [5.676, 2.331, 0.252]]}}, "structure_relaxed_by_dft": {"cubic_cell_side_angstrom": 14.078, "positions_angstrom": {"Sb": [[0.98, 0.646, 4.391], [1.104, 9.345, 6.187], [12.633, 2.841, 1.654], [10.128, 5.747, 13.441], [9.554, 13.689, 1.213], [5.65, 0.846, 2.448], [11.942, 8.866, 9.519], [13.116, 9.815, 12.925], [8.408, 12.347, 4.799], [12.743, 4.848, 11.095], [2.367, 13.373, 8.951], [8.923, 4.197, 2.827], [1.57, 8.85, 2.178], [5.668, 2.213, 9.323], [10.054, 2.534, 8.773], [12.301, 6.657, 3.021], [2.615, 2.775, 1.135], [2.623, 9.147, 11.229]], "Se": [[4.828, 6.231, 6.255], [11.422, 3.941, 3.772], [10.125, 6.147, 6.109], [5.96, 8.271, 8.876], [3.686, 9.653, 6.182], [9.532, 9.143, 8.488], [2.183, 7.469, 8.762], [6.816, 9.6, 13.206], [4.18, 7.268, 12.341], [7.621, 8.728, 5.478], [13.328, 1.187, 6.347], [7.533, 5.966, 12.778], [7.074, 13.254, 0.019], [5.354, 4.674, 10.085], [0.782, 3.03, 3.295], [0.455, 7.873, 12.001], [9.101, 5.719, 9.607], [3.107, 10.497, 13.622], [8.746, 0.569, 3.525]], "Si": [[4.038, 7.911, 7.643], [8.334, 5.517, 7.416], [9.732, 8.405, 6.348], [4.703, 8.894, 13.809], [7.122, 11.124, 0.787], [6.745, 7.212, 7.011], [7.474, 4.754, 10.882]], "Te": [[2.113, 2.736, 9.549], [4.412, 11.498, 8.752], [13.668, 13.455, 0.067], [9.596, 2.919, 0.405], [10.665, 8.68, 12.059], [8.139, 2.241, 10.956], [3.277, 1.441, 6.079], [12.4, 13.775, 2.524], [5.821, 12.599, 10.954], [0.576, 2.087, 13.203], [5.917, 4.826, 1.553], [9.368, 6.95, 1.842], [12.452, 2.148, 10.362], [7.615, 3.234, 6.781], [0.4, 12.198, 7.305], [12.667, 6.239, 8.707], [5.347, 10.878, 2.592], [11.553, 9.521, 5.06], [12.712, 12.592, 9.93], [1.524, 4.65, 11.494], [13.297, 5.521, 0.652], [9.81, 13.785, 8.527], [11.388, 12.939, 12.536], [1.077, 12.214, 11.274], [4.893, 13.423, 5.002], [2.969, 0.047, 1.618], [12.8, 9.329, 1.622], [4.725, 3.34, 3.647], [9.443, 10.838, 1.728], [13.231, 3.704, 6.543], [7.136, 13.649, 6.93], [10.865, 12.135, 6.221], [1.083, 6.871, 4.159], [4.351, 0.739, 11.544], [1.768, 4.159, 7.202], [4.996, 8.123, 2.17], [1.265, 11.061, 3.928], [5.444, 2.702, 13.841]]}}, "run_times": ["a learned potential's quench at 0.5 K/ps in LAMMPS, 4 melts to a run, 4 runs (399 to 401 atoms): 5,829 to 6,168 s each on 4 vCPUs (AMD EPYC).", "a learned potential's quench of 6 small cells in LAMMPS (81 atoms): 359 s on 4 vCPUs (AMD EPYC).", "r²SCAN-D3 relaxation, 6 runs (80 to 83 atoms): 243 to 746 s each on 16 vCPUs (AMD EPYC, Intel Xeon).", "r²SCAN-D3 single point, 6 runs (80 to 83 atoms): 10 to 30 s each on 16 vCPUs (AMD EPYC, Intel Xeon).", "HSE06 single point, 6 runs (80 to 83 atoms): 42 to 90 s each on 16 vCPUs (AMD EPYC, Intel Xeon)."]}